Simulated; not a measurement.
{"formula": "Cs2LaBiS4", "space_group": "P2/m", "property": "refractive index and optical absorption", "method": {"name": "r²SCAN with spin–orbit coupling, by independent particles, with the shift that would give HSE06's gap without the coupling, and without excitons, local fields or phonons", "program": "dft", "known_error": "In our tests it missed 15 measured gaps of compounds of Tl, Pb or Bi by 0.4 eV on average, mostly too low, and eight refractive indices were 4% too high."}, "notes": ["Each transition is smeared by 0.1 eV, which limits how well an onset is placed.", "r²SCAN misplaces the f levels of La, so the transitions from or to them are unreliable.", "The remaining notes are on the crystal's structure and ground state.", "Without spin–orbit coupling, the gap in r²SCAN+rVV10 of a compound of Pb, Bi or Po can be far wider than the real one, as it is in PbTe and Bi₂Te₃.", "With spin–orbit coupling a gap in r²SCAN+rVV10 is usually too narrow, so it needn't be nearer the real one than the gap without."], "structure": {"cell": {"a": 7.328, "b": 4.237, "c": 8.399, "beta": 106.92}, "sites": [["Cs", "1a", 0, 0, 0], ["Cs", "1e", 0.5, 0.5, 0], ["La", "1f", 0, 0.5, 0.5], ["Bi", "1g", 0.5, 0, 0.5], ["S", "2m", 0.2342, 0, 0.6907], ["S", "2n", 0.2734, 0.5, 0.3093]], "relaxed_in": "r²SCAN+rVV10", "starting_structure": "a calculated one from the Alexandria database"}, "values": {"refractive_index_at_long_wavelengths": 2.47, "electronic_permittivity": 6.11, "refractive_index_at_589_nm": 2.75, "refractive_index_at_589_nm_by_polarisation": {"nearly perpendicular to the ab plane": 2.58, "at 5° from a": 2.8, "along b": 2.87}, "birefringence_at_long_wavelengths": 0.18, "birefringence_at_589_nm": 0.297, "abbe_number": null, "onset_of_direct_absorption_at_1_per_μm_eV": 2.46, "onset_above_band_gap_eV": 0.33, "onset_of_direct_absorption_at_10_per_μm_eV": 2.82, "direct_absorption_at_589_nm_per_μm": 0, "efficiency_of_an_ideal_solar_cell_0.5_μm_thick_by_direct_absorption_percent": 11.3}, "ground_state": {"method": "r²SCAN+rVV10", "program": "dft", "energy_above_hull_meV_per_atom": 0, "magnetic_order": "none"}, "notes_on_the_results": {"notes": ["Every transition is moved up by 0.36 eV, which without the coupling would make the least direct gap 2.93 eV, as in HSE06. The coupling narrows r²SCAN's least direct gap by 0.53 eV, to 2.04 eV, which the shift makes 2.40 eV. It narrows r²SCAN's band gap by 0.45 eV, and the same change turns the 2.57 eV in HSE06 into 2.12 eV.", "Some polarisation reaches 1 per μm at 2.41 eV, and at 2.56 eV all of them do, a spread of 0.15 eV. The first polarisation lies perpendicular to the bc plane and the last at 5° from c, 88° apart.", "Up to 9 eV, the mean ε₂, smoothed by 0.1 eV, has peaks of 6.9 at 3.3 eV, 8.1 at 5.1 eV and 5.1 at 7.4 eV.", "The mean index rises by 0.3755 from 656 to 486 nm, for an Abbe number of 4.7, which doesn't count, since the crystal absorbs at or near those wavelengths.", "Sunlight (AM1.5G) offers 12.1 mA/cm² above the band gap of 2.12 eV, of which a film 500 nm thick on a mirror, with no reflection at its front, absorbs 6.8 by direct transitions. With only the radiative loss of a perfect absorber with that gap, a film's efficiency would be 11.3%.", "Without the coupling, by the same functional and shift, absorption would reach 1 per μm at 3.03 eV, which is 0.46 eV above its band gap of 2.57 eV; the spread between polarisations would be 0.45 eV; the index at 589 nm would be 2.60; the Abbe number would be 9.5; a film's efficiency would be 3.7%."]}, "run_times": {"this_property": ["r²SCAN single point, 2 runs (8 atoms): 4 s (36 k-points) and 15 s (160 k-points) on 4 vCPUs.", "r²SCAN single point with band energies, 2 runs (8 atoms, 36 k-points): 9 s (bands at 40 k-points) and 12 s (bands at 100 k-points) on 4 vCPUs (AMD EPYC).", "HSE06 single point with band energies (8 atoms, 48 k-points, bands at 5 k-points): 21 s on 16 vCPUs (Intel Xeon).", "r²SCAN+SOC single point with band energies (8 atoms, 36 k-points, with a search for the band edges over many further k-points): 13 s on 16 vCPUs (Intel Xeon).", "r²SCAN+SOC single point with independent-particle optics (8 atoms, 72 k-points, 1,944-point k-mesh for the optics, 180 bands): 8.8 min on 16 vCPUs (Intel Xeon).", "r²SCAN single point with independent-particle optics (8 atoms, 72 k-points, 1,944-point k-mesh for the optics, 90 bands): 53 s on 16 vCPUs (Intel Xeon).", "r²SCAN single point with independent-particle optics (8 atoms, 72 k-points, 36-point k-mesh for the optics, 90 bands, k·p interpolation between the k-points): 50 s on 4 vCPUs (Intel Xeon).", "Together these used 2.8 vCPU-hours."]}}